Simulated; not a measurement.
{"title": "Selective deposition: a molecule's loss from a full layer of SiH₃(nBu) [butylsilane] on bare Ru(0001), by heat", "notation": "A star marks what is bound to the surface. Where an atom or a bond is called the face's, it may be the layer's.", "scope": "Only a few sorts of loss were searched, and “the by-product” is whatever leaves the layer. The molecule's going back as it came isn't among them. What a scission leaves on the metal wasn't followed further. No other isomer of what leaves was searched.", "series": [{"series": "Selective deposition: a molecule's loss from a layer of SiH₃(nBu) [butylsilane] on each surface, by heat", "what_changes": "the surface"}, {"series": "Selective deposition: a molecule's loss from a layer of each inhibitor on bare Ru(0001), by heat", "what_changes": "the inhibitor"}], "method": {"slab": "The slab was cut from the bulk crystal, with 4 atomic layers. The lowest 2 are held at the bulk's places. Its pattern was then repeated in a wider cell. It carries a layer of SiC₄H₁₀ from SiH₃(nBu), held by Si–Ru bonds (SiH₃(nBu) → SiC₄H₁₀* + H₂), with 10 in the cell, or 6.3 per nm². Learned potentials proposed that packing, and it's full by our own criterion. For each sort of loss up to three molecules were tried, from the half that the potential finds better held (or the nearest pairs, for a disulfide), and the easiest is given. A weaker one may go sooner, and the last ones later. For this record DFT relaxed all but the 50 held atoms of the slab's 250 (Ru₁₀₀Si₁₀C₄₀H₁₀₀), in a periodic cell of 13.49 by 13.49 Å at 120° (1.57 nm²) that is 30 Å high.", "dft": "Plane-wave PAW DFT, with a cutoff of 510 eV (around which the plane waves fade out), a 2×2 mesh of k-points shifted from Γ by 0.5 and 0.5 of a step, Gaussian smearing of 0.2 eV and a dipole correction. Structures were converged on r²SCAN+rVV10's own forces, to 0.03 eV/Å unless a doubt says otherwise, by our optimiser, in which a learned potential only chooses the next point. Each energy is then a single point with a search for lower electronic states, magnetic ones included. The values in optB88-vdW, rev-vdW-DF2 and RPBE are such single points on r²SCAN+rVV10's structures, and not those methods' own minima or saddles. RPBE has no dispersion term, so can put a state that dispersion binds, as it does a large adsorbed molecule, far too high.", "search_for_reactions": "The sorts of reaction were chosen by rule, from the molecule's groups and the face's sites. Each was searched with the potential PET-MAD (PET-MAD-S 1.6, learned from r²SCAN without spin), with D3(BJ) added, from many conformers at a few sites of each kind, by climbing from half-made bonds and by driving them. DFT followed the likeliest paths of the likeliest sorts, going by their tops and by how firmly their products are held. A product is its own path's, and a lower one may lie at another site. A saddle has a negative curvature in DFT, and was followed down on both sides. No barrier was searched for between the layer and a path's own start. A lower path, or another reaction altogether, may exist.", "warnings": "The optimiser's points go through the program's interface for dynamics, which can warn of a trajectory's energy whenever the search jumps to an unrelated structure. A real change of electronic state at a given structure shows against its single point, and is then listed as a doubt.", "states": "All of these are r²SCAN+rVV10's, unless a key names another method. An atom's number is its place in the cell, and a bonded neighbour is any atom within about 1.3 times the sum of the covalent radii, which at a saddle can be a mere contact. Energies count from the surface before the step, with any arriving gas far away. An imaginary wavenumber is from DFT's curvature along a direction that the optimiser's model gave, so its size is a lower limit. The dipole is the whole cell's, and is positive where its positive end is on top. Lists of vibrations hold the other atoms still, and so can give a smaller imaginary one. Positions are those of the molecule and the atoms that hold it, with the vacuum along +z."}, "known_errors": ["This method's transition states missed our check against measurements: r²SCAN+rVV10 put 18 of 19, mostly of small molecules on silicon and metals, lower against the gas than experiments do, and was off by 0.38 eV on average (76% of their mean size, or 3.7 decades in a rate at 250 °C), and rev-vdW-DF2 by 0.30 eV (59%). A second check judged r²SCAN+rVV10's mean errors by pass marks that we fixed beforehand. Its measurements are mostly of small molecules, and its desorptions mostly of weakly bound ones, near 200 K. The 55 free-energy barriers to desorption from metals were 22% off, mostly too high, which passes, but is no better than guessing one value for all (rev-vdW-DF2 was 30% off, mostly too low, and misses). Without Au and Ag r²SCAN+rVV10's error is 32%, which would miss. The 31 on bare oxides and graphite were 18% off, which passes (rev-vdW-DF2 was 29% off, and misses). The 20 prefactors of desorption were 1.5 decades off, mostly too high, which only just passes, but is no better than guessing one value for all. The 16 free-energy barriers to a first reaction on metals were 26% off, mostly too low, which misses (rev-vdW-DF2 was 26% off, mostly too low, and misses). The 14 free-energy barriers to a layer's decomposition on metals were 51% off, mostly too high, which misses, and is no better than guessing one value for all (rev-vdW-DF2 was 50% off, and misses). The worst was four times too high, in a perfect layer that left its fragments no free site, and 3 more layers gave no value. The 10 chances that a precursor reacts at a collision were 4.2 decades off, too high in 8, which misses, and is no better than guessing one value for all (rev-vdW-DF2 was 4.0 decades off, too high in 8, and misses). About half of those references are our estimates from the dose that saturates a face, whereas the calculation is for its best site. The 12 chances that H₂ or CH₄ reacts at a collision with a metal were 1.6 decades off, too high in 12, which passes (rev-vdW-DF2 was 1.0 decades off, too high in 10, and passes). The 43 full layers' densities were 27% off, which misses. On metals the outcome was right for 42 of 43 molecules that react on heating, and 18 of 27 that leave whole, which misses. Another 5 of its slowest cases hadn't ended. No rate was checked for a precursor of Mo, Ru or Hf, on a native oxide, or for any precursor on a layer.", "Outside the rates, energies are electronic ones, extrapolated to no smearing, with no zero-point, thermal or entropy terms and no spin–orbit coupling. They hold for this slab and coverage, and the slab's size wasn't varied for this case.", "The layer is one small, perfect patch, and its neighbours' rearranging adds noise to every energy. A molecule beside a gap, a step or an earlier loss may go much sooner. One that has made further bonds to the face or to its neighbours, which this layer leaves out, may go much later.", "These are calculated steps on ideal slabs, and no forecast of whether or where a film grows, even where the methods agree. A rule that we built on such steps called 22 of 50 published cases of selective deposition rightly (44%), where always saying “no selectivity” gets 25."], "doubts": ["Some of these results are doubtful; see the notes after them."], "reactions": [{"sort": "Si–C scission, with which other bonds in the layer change too", "equation": "SiC₄H₁₀* + SiC₄H₉* + H* → Si₂C₄H₁₁* + C₄H₉*", "reacting_bonds": {"where_the_path's_search_began": "with the C brought to a Ru atom bonded to nine Ru and one Si, for the second molecule that was tried", "bonds_to_break": ["Si176–C181"], "pairs_that_the_search_drew_together": ["C181–Ru90"]}, "outcome": "One saddle was found on the path.", "values": [{"quantity": "energy of the highest saddle, from the surface before it", "eV": {"r²SCAN+rVV10": 2.56, "optB88-vdW": 2.4, "rev-vdW-DF2": 2.33, "RPBE": 2.69}, "agreement": "The slab's 3 methods with dispersion agree on the sign, and span 0.23 eV, or 9% of r²SCAN+rVV10's value. RPBE, without dispersion, has the same sign as r²SCAN+rVV10."}, {"quantity": "reaction energy with all the products on the surface, from the surface before it", "eV": {"r²SCAN+rVV10": 2.08, "optB88-vdW": 1.96, "rev-vdW-DF2": 1.89, "RPBE": 2.32}, "agreement": "The slab's 3 methods with dispersion agree on the sign, and span 0.19 eV, or 9% of r²SCAN+rVV10's value. RPBE, without dispersion, has the same sign as r²SCAN+rVV10."}], "states": [{"state": "the path's start", "is": "a minimum", "energy_eV": 0.32, "lengths_Å": {"Si176–C181": 1.89, "C181–Ru90": 4.53}, "other_bonds_since_the_reactants": "Ru76–Si176 formed, and Ru90–Si176 parted"}, {"state": "the saddle", "is": "a saddle", "energy_eV": 2.56, "lengths_Å": {"Si176–C181": 2.48, "C181–Ru90": 2.31}, "imaginary_wavenumber_per_cm": 345, "bonded_neighbours_Å": {"Ru90": "C181 2.31, 9 Ru at 2.64 to 2.82", "Si176": "H177 1.71, Ru85 2.37, Ru81 2.41, Ru76 2.52, Si206 2.75", "C181": "H189 1.08, H190 1.10, C180 1.52, Ru90 2.31"}, "bader_charges_e": {"Ru90": 0.17, "Si176": 0.79, "C181": -0.32}, "work_function_eV": 3.26, "dipole_e_Å": 1.65, "other_bonds_since_the_reactants": "Ru76–Si176 formed, and Ru90–Si176 parted"}, {"state": "the path's end", "is": "a minimum", "energy_eV": 2.08, "lengths_Å": {"Si176–C181": 3.16, "C181–Ru90": 2.19}, "bonded_neighbours_Å": {"Ru90": "C181 2.19, 9 Ru at 2.65 to 2.74", "Si176": "H177 1.69, Ru76 2.34, Ru85 2.46, Ru81 2.51, Si206 2.80, Si131 2.87", "C181": "H190 1.09, H189 1.09, C180 1.52, Ru90 2.19"}, "bader_charges_e": {"Ru90": 0.17, "Si176": 0.72, "C181": -0.19}, "work_function_eV": 3.3, "dipole_e_Å": 1.61, "other_bonds_since_the_reactants": "Ru76–Si176 and Si131–Si176 formed, and Ru90–Si176 parted"}], "vibrations_at_its_top": {"method": "r²SCAN+rVV10, harmonic, with imaginary wavenumbers written as negative", "moving_atoms": "CH3Si", "zero_point_energy_less_the_reactants_eV": -0.07, "wavenumbers_per_cm": [3134, 2891, 1572, 1356, 1084, 1043, 991, 753, 612, 510, 342, 274, 255, 231, -324]}, "positions_Å": {"the saddle": "Ru76 -1.39 0.78 12.36; Ru81 -2.76 3.05 12.28; Ru85 0.01 3.08 12.30; Ru90 -1.39 5.31 12.52; Si176 -1.35 2.54 14.16; H177 -3.03 2.79 13.94; C180 -0.64 4.82 15.98; C181 -1.59 4.93 14.79; H189 -2.59 4.62 15.05; H190 -1.70 6.00 14.52; Si206 1.40 2.42 14.13", "the path's end": "Ru76 -1.39 0.75 12.28; Ru81 -2.72 3.05 12.31; Ru85 -0.04 3.06 12.36; Ru90 -1.40 5.40 12.45; Si131 -1.43 -0.78 14.10; Si176 -1.36 2.10 14.19; H177 -2.90 2.77 14.01; C180 -0.67 4.85 15.64; C181 -1.71 5.21 14.60; H189 -2.54 4.52 14.71; H190 -2.14 6.17 14.86; Si206 1.42 2.39 14.13"}}], "rates": {"about": "Rates are by transition-state theory, from each named method's energies on r²SCAN+rVV10's structures, with a value for each temperature. The spread is the range of the methods' logarithms. rev-vdW-DF2 and optB88-vdW are close kin, so their agreement shows little. Gases are ideal, with their translation, rigid rotation, symmetry number and spin. Calculated vibrations are r²SCAN+rVV10's harmonic ones, of the whole molecule and of the surface's light atoms that it engages. A small imaginary one counts as real, and any under 50 cm⁻¹ is raised to that. Estimated vibrations come from a rule of ours, which turns a gas's rigid motions into soft vibrations and is fitted to calculated ones, so their prefactors are only typical ones. On 919 calculated states, most of them outside that fit, it misses the free energy's thermal part by 12% on average (about 13-fold in a rate at 280 °C), and by far more with bulky ligands, so it's shifted to match a like calculated state where there is one. “At once” marks a constant over kT/h, about 10¹³ s⁻¹, where this theory fails and no spread is given. A reaction's rate is how fast an unreacted site is converted for good, if that were its only reaction. A product can fall back until its by-product leaves, or until a further step uses it up, which is assumed to take a second. Only the time that a site spends unreacted is counted, so a rate can exceed that step's. Tunnelling, other conformers and a weakly bound molecule's free gliding are left out, so the spread isn't the whole error. These are single steps on an ideal face, and not rates of growth.", "celsius": [150, 250, 350, 450], "reactions": [{"equation": "SiC₄H₁₀* + SiC₄H₉* + H* → Si₂C₄H₁₁* + C₄H₉*", "note": "By r²SCAN+rVV10 at 150 °C its product mostly falls back, so its rate rests on the assumed further step, and would be higher if that is quicker, as when its parts move apart on the metal or one of them desorbs.", "vibrations": "calculated and estimated", "over_its_transition_state": {"log10_prefactor_per_second_at_250_C": 13.4, "arrhenius_activation_energy_eV_at_250_C": {"r²SCAN+rVV10": 2.52, "rev-vdW-DF2": 2.29, "optB88-vdW": 2.36}, "log10_rate_constant_per_second": {"r²SCAN+rVV10": [-16.7, -10.9, -7.0, -4.2], "rev-vdW-DF2": [-13.9, -8.7, -5.1, -2.6], "optB88-vdW": [-14.7, -9.4, -5.7, -3.1], "spread": [2.8, 2.2, 1.9, 1.6]}}, "log10_reverse_rate_constant_per_second": {"r²SCAN+rVV10": [7.2, 8.4, 9.2, 9.8], "rev-vdW-DF2": [7.7, 8.8, 9.6, 10.1], "optB88-vdW": [7.7, 8.8, 9.6, 10.1], "spread": [0.5, 0.4, 0.4, 0.3]}, "log10_rate_of_first_reaching_its_product_per_site_per_second": {"r²SCAN+rVV10": [-16.7, -10.9, -7.0, -4.2], "rev-vdW-DF2": [-13.9, -8.7, -5.1, -2.6], "optB88-vdW": [-14.7, -9.4, -5.7, -3.1], "spread": [2.8, 2.2, 1.9, 1.6]}, "log10_rate_per_site_per_second": {"r²SCAN+rVV10": [-23.9, -19.3, -16.2, -14.0], "rev-vdW-DF2": [-21.6, -17.5, -14.7, -12.7], "optB88-vdW": [-22.5, -18.2, -15.3, -13.2], "spread": [2.3, 1.8, 1.5, 1.3]}}]}, "notes_on_the_results": {"doubts": ["In SiC₄H₁₀* + SiC₄H₉* + H* → Si₂C₄H₁₁* + C₄H₉* nothing was followed to the gas. Its products lie where the path ended, which may be far above their lowest places. So the molecule may decompose nearly as fast as it crosses that top."]}, "run_times": ["r²SCAN+rVV10 relaxation, with the learned potential PET-MAD choosing the steps, 2 runs (250 atoms): 252 to 453 s each on 16 vCPUs (AMD EPYC, Intel Xeon).", "r²SCAN+rVV10 single point, with a search for lower electronic states, 5 runs (250 atoms): 1,813 to 9,306 s each on 16 vCPUs (AMD EPYC, Intel Xeon).", "search for the step's paths with the learned potential PET-MAD and D3(BJ) (250 atoms): 6,721 s on 32 vCPUs (AMD EPYC).", "r²SCAN+rVV10 search for saddles and their ends in the DFT code, with the learned potential PET-MAD choosing the steps (250 atoms): 3,166 s on 16 vCPUs (AMD EPYC).", "rev-vdW-DF2 single point, with a search for lower electronic states (250 atoms): 853 s on 16 vCPUs (AMD EPYC).", "optB88-vdW single point, with a search for lower electronic states (250 atoms): 939 s on 16 vCPUs (AMD EPYC).", "RPBE single point, with a search for lower electronic states (250 atoms): 980 s on 16 vCPUs (AMD EPYC).", "rev-vdW-DF2 single points on 2 structures in the DFT code, with a search for lower electronic states (250 atoms): 1,630 s on 16 vCPUs (AMD EPYC).", "optB88-vdW single points on 2 structures in the DFT code, with a search for lower electronic states (250 atoms): 1,835 s on 16 vCPUs (AMD EPYC).", "RPBE single points on 2 structures in the DFT code, with a search for lower electronic states (250 atoms): 7,986 s on 16 vCPUs (Intel Xeon).", "r²SCAN+rVV10 force constants by finite differences in the DFT code, 2 runs (250 atoms): 2,003 to 2,435 s each on 16 vCPUs (AMD EPYC)."]}